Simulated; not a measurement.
{"formula": "BaAg7F12", "space_group": "Im-3", "property": "magnetic moments under pressure", "method": {"name": "r²SCAN, from cells of slightly less and more volume with the shape and atoms relaxed, at 0 K", "program": "dft", "known_error": "In our tests of r²SCAN on three strongly magnetic metals, the net moment's fall with pressure was within 12% of the measured one in two of them, but three times too small in YFe₂, and in 29 crystals whose d ln m/d ln V was 1 or more, another meta-GGA found no magnetic order in half, and typically differed by a factor of two in the rest."}, "notes": ["The remaining notes are on the crystal's structure and ground state.", "Without a U, r²SCAN can turn an insulating oxide or halide with moments into a metal.", "r²SCAN can give a metal moments that are too large, or that the real one lacks, and can choose the wrong order."], "caution": "Some of these results are doubtful; see the notes after them.", "values": {"log_moment_slope_with_log_volume": 0.11, "hydrostatic_bulk_modulus_GPa": 78.1}, "structure": {"cell": {"a": 8.509}, "sites": [["Ag", "6b", 0, 0.5, 0.5], ["Ag", "8c", 0.25, 0.25, 0.25], ["Ba", "2a", 0, 0, 0], ["F", "24g", 0, 0.1708, 0.2899]], "relaxed_in": "r²SCAN", "starting_structure": "a calculated one from the Open Quantum Materials Database"}, "ground_state": {"method": "r²SCAN", "program": "dft", "energy_above_hull_meV_per_atom": 22, "magnetic_order": "ferromagnetic"}, "notes_on_the_results": {"notes": ["With 2% less and more volume (steps of 0.02 in ln V), and the shape and atoms relaxed, in the same magnetic order, the pressure changes by +1.65 and −1.47 GPa, which is a bulk modulus of 78.1 GPa.", "The integral of the spin density's size, which is 0.16 μB per atom, changes by −0.21% when squeezed and by +0.24% when stretched, so d ln m/d ln V is 0.11. The net moment doesn't change.", "Its elastic constants didn't settle whether the structure is mechanically stable, and these results are for it with its symmetry kept.", "The remaining notes are on the crystal's structure and ground state.", "The Ag ions lie on a symmetry axis and, by a rough count from the net moment, may have their d level partly filled. Uniform strains that split it led to no clearly lower state, but no run started from a Jahn–Teller distortion that alternates from ion to ion. So r²SCAN could have missed a gap that needs such a distortion, or an order of the orbitals or charges.", "The ground state's Fermi level lies about 0.6 eV below a gap of about 1.2 eV, with 3 holes between them for every 20 atoms."]}, "run_times": {"this_property": ["r²SCAN relaxation in a fixed cell, 3 runs (20 atoms, 256 k-points, spin-polarised): from 37 s to 51 s (both of those: 4 steps) on 16 vCPUs (Intel Xeon), summing to 2.2 min."]}}